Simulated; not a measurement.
{"property": "capture of carriers at a defect's level", "host": "bixbyite In₂O₃", "formula": "In2O3", "space_group": "Ia-3", "defect": "Al on a site of In", "symbol": "Al_In", "level": "(+1/0)", "lies_on": "site 2 of In's 2 kinds (6 O at a mean 2.19 Å in the crystal)", "method": "Every value is calculated by DFT, and not measured, in our plane-wave PAW DFT code. Each is under its method's name: the screened hybrid HSE06; DD-r²SCAN, which is r²SCAN with a share of 1/ε∞ = 0.232 of unscreened exact exchange; the middle-range hybrid HISS; or plain r²SCAN, whose gap is too narrow. The cell has 160 sites, on r²SCAN's lattice, with one mean-value k-point and smooth cutoffs centred on 510 eV (HSE06 and HISS) and 540 eV (DD-r²SCAN and r²SCAN). Each charge's start came from a search of many sites, shapes and spins in r²SCAN and HSE06, on an earlier build. HSE06 relaxed those starts. To find two states that a downhill path joins, one charge's structure is then given the other charge and relaxed. Each method relaxed both states at those spins, and followed each along the line through the minima, with closed shells kept unpolarised. Lower electronic states were searched for at both minima's structures, and not at the other points. The points take a looser SCF tolerance than the default, which moved a test's energy by under 0.2 meV. Where the carrier leaves its orbital on the defect, the difference of the two curves is extended as a straight line. Levels have Kumagai and Oba's correction (Phys. Rev. B 89, 195205), and count from that method's own band edges. The ions beyond the cell are added, as a second vibration that a point charge displaces, to the relaxation energies, Huang–Rhys factors, light, barriers and cross-sections. Cross-sections follow Alkauskas, Yan and Van de Walle (Phys. Rev. B 90, 075202), on each method's anharmonic curves. All take HSE06's electron–phonon coupling with the bands within 26 meV of the edge, uncorrected for the cell's charge, and a point charge's Sommerfeld factor at HSE06's harmonic mean mass. That analysis is by our own code. There is no spin–orbit coupling, dispersion term, vibrational entropy or narrowing of the gap by vibrations.", "lab_check": {"result": "This kind missed most of the marks that were set before it was compared with measurements. Only its levels passed. The figures are HSE06's, mostly for Si, Ge and GaN, and no gate oxide or silicon nitride was checked.", "levels": "Passed in HSE06 and DD-r²SCAN, and missed in the other two. 55 of 57 were found, and missed by 0.13 eV on average (10% of the gap), and by up to 0.67. DD-r²SCAN's missed by 0.13, HISS's by 0.18 and r²SCAN's by 0.28. Differences within a host missed by 0.14 eV, which is 90% of their mean size, though those over 0.2 eV had the right sign in 93% of pairs. The only three in oxides (Ga₂O₃ and ZnO) were all about 0.4 eV too shallow (34 to 71% of their depth). HSE06's gaps of GaN and AlN are 8% too narrow, and the other hybrids' 5 to 16% too wide. Oxides' gaps may be further off.", "relaxation_energies": "Missed. 20 were too large by 0.17 eV on average (53% of the measured mean), as an offset and not a factor, and the other hybrids' were larger still. In GaN about 0.07 eV of that comes from how the measured ones are defined. Changes within a host were good to 28%, and those over 0.1 eV had the right sign in 96% of pairs. Ten phonon energies were 37% too low, largely as they leave out the ions beyond the cell.", "light": "Missed. All 16 energies were too low, by 0.45 eV on average (17%; DD-r²SCAN's missed by 12% and HISS's by 11%) and by up to 1.3 in ZnO, though changes over 0.2 eV within a host all had the right sign. Ten widths in GaN were within 11% on average, but their order was unreliable.", "cross_sections": "Missed badly. 30 of 44 got a value. The 16 that release under three times their relaxation energy were off by a median factor of 10, and by up to 10⁵. The other 14 were off by a median factor of about 6,000, and by up to 10¹⁰ or more, nearly all too low, as were all 7 at attractive centres.", "barriers": "Missed. The cross-sections' own had a value for only 11, which missed by 0.02 eV on average, or as much as their size. Of the 16 classical barriers on the curves, 8 were under 0.1 eV, and the rest were 0.12 to 2.3 eV. So a high barrier or a small cross-section here doesn't show that the real capture is slow."}, "known_error": "A random sample, of 69 levels of 25 defects, was repeated in HSE06 in a cell about twice as large, at one k-point. In gaps over 2 eV the levels moved by 0.3% of the gap on average, the relaxation energies by 1.5% of their mean and the barriers by 5% of theirs. In narrower gaps those were 1.3%, 7% and 27%, the last mostly in a few cases. Cross-sections typically moved under twofold, but at worst by over 10⁵ (in Ge). By the later, fuller set of those repeats, about one in nine distances between the minima, and one in seven Huang–Rhys factors, moved by 10% or more. Searching 26 crossings in all coordinates changed their barriers by about 20% of their mean, and lowered 5 by over 0.1 eV. In a small cell, VASP's HSE06 repeated 172 sums of the two relaxation energies to 0.3% of their mean in the wider gaps, and to 0.5% in the narrower. In one more it ended in another electronic state, and was 55% higher. A barrier that rests on an extended curve is rough. Searching 61 defects again, with three times the random moves, found a lower state at 7 of their 183 stable charges (4%).", "definitions": "Q is the mass-weighted distance along the straight line from the higher charge's minimum (x = 0) to the lower's (x = 1). A charge's relaxation energy is its energy at the other's structure above its own minimum. Its phonon energy is from the cell's curvature along Q about that minimum, and its Huang–Rhys factor counts the phonons in its relaxation. A barrier on the curves is the least classical energy at which the two states meet, with the carrier at its band's edge. Tunnelling or a crossing off the line can make a real activation energy far lower, and a repulsive centre's field adds to it. Marcus's is (released − λ)²/4λ, for the mean relaxation energy λ, where the two are within twofold. A capture is inverted if it releases more than the final charge's relaxation energy. Light's energies are vertical ones, between the level and that band's edge. They're given where they lie in the gap and both charges keep the carrier on the defect, and don't show that it glows. A width is at half height, for a Gaussian. It takes one vibration along the line for all those in the cell, and so is narrower than they would give wherever soft and stiff ones both take part. A cross-section is for direct capture by many phonons alone, into one final structure, and is the coefficient over √(3kT/m), with the density-of-states mass. It leaves out capture through excited or hydrogen-like states, other vibrations, Auger capture and light, so a real one can be far larger. The carrier is taken to be in its band, though many oxides trap holes by themselves. A host's atom between the sites, with an empty site beside it, has sometimes just swung aside by about 1 Å, with its bonds whole. A small v is a vacancy.", "notes_with_values_in_HSE06_unless_they_name_another_method": ["In this host HSE06 traps a hole with no defect, about 0.12 eV from its band's edge. So a defect binds one only by as much as its level is deeper than that.", "Some of these results are doubtful; see the notes after them."], "band_gap_eV": {"HSE06": 2.6, "DD-r²SCAN": 3.52, "HISS": 3.55, "r²SCAN": 1.67}, "level_above_valence_band_eV": {"HSE06": 0.6, "DD-r²SCAN": 1.08, "HISS": 1.02, "r²SCAN": 0.02}, "distance_between_the_minima_u½Å": {"HSE06": 2.51, "DD-r²SCAN": 2.97, "HISS": 3.2, "r²SCAN": 2.09}, "longest_move_of_an_atom_Å": {"HSE06": 0.23, "DD-r²SCAN": 0.29, "HISS": 0.29, "r²SCAN": 0.18}, "part_of_each_relaxation_energy_from_ions_beyond_the_cell_eV": 0.22, "states": [{"charge": 1, "net_spin_μB": 1, "structure_in_HSE06": "One Al lies on a 6-fold site of In, with 6 O at 1.93 to 2.00 Å.", "relaxation_is_a_rough_one_from_an_extended_curve_in": "HSE06, DD-r²SCAN and r²SCAN", "relaxation_energy_eV": {"HSE06": 0.94, "DD-r²SCAN": 1.11, "HISS": 1.21, "r²SCAN": 0.58}, "phonon_energy_meV": {"HSE06": 35, "DD-r²SCAN": 31, "HISS": 30, "r²SCAN": 28}, "Huang_Rhys_factor": {"HSE06": 24.0, "DD-r²SCAN": 32.0, "HISS": 36.0, "r²SCAN": 16.0}}, {"charge": 0, "net_spin_μB": 0, "structure_in_HSE06": "One Al lies on a 6-fold site of In, with 6 O at 1.95 to 2.08 Å.", "relaxation_energy_eV": {"HSE06": 1.53, "DD-r²SCAN": 1.52, "HISS": 1.62, "r²SCAN": 1.09}, "phonon_energy_meV": {"HSE06": 43, "DD-r²SCAN": 38, "HISS": 37, "r²SCAN": 42}, "Huang_Rhys_factor": {"HSE06": 33.0, "DD-r²SCAN": 37.0, "HISS": 41.0, "r²SCAN": 24.0}}], "electron_capture": {"reaction": "Al_In(+1) + e⁻ → Al_In(0)", "centre": "attractive", "energy_released_eV": {"HSE06": 2.01, "DD-r²SCAN": 2.44, "HISS": 2.52, "r²SCAN": 1.65}, "barrier_on_the_curves_eV": {"HSE06": 0.03, "r²SCAN": 0.04}, "Marcus's_barrier_eV": {"HSE06": 0.12, "DD-r²SCAN": 0.24, "HISS": 0.22, "r²SCAN": 0.2}, "emitted_light_eV": {"HSE06": 0.47, "DD-r²SCAN": 0.92, "HISS": 0.91, "r²SCAN": 0.56}, "its_width_at_0_K_eV": {"DD-r²SCAN": 0.58, "HISS": 0.58}, "doubts_on_the_cross_section": "The coupling along the line is very weak, as it is where symmetry forbids it, so other vibrations, or a band just past the edge, may carry the capture. In HSE06 the curves cross close to the minimum at which the coupling was taken, where a coupling that is linear in the move vanishes, so the cross-section may be off tenfold or more, mostly by being too small. An attractive centre often captures much faster through its hydrogen-like states.", "direct_multiphonon_cross_section_at_300_K_cm²": {"HSE06": 2.5e-18, "DD-r²SCAN": 6.2e-19, "HISS": 7.1e-19, "r²SCAN": 2.8e-18}, "its_range_among_the_hybrids_in_decades": 0.6, "in_HSE06": {"coupling_eV_per_u½Å": 0.0024, "coupling_taken_at": "Al_In(+1)", "Sommerfeld_factor_at_300_K": 7.3, "coefficient_at_300_K_cm³_per_s": 6.2e-11, "cross_section_cm²": {"150 K": 3.7e-18, "450 K": 1.9e-18}, "its_activation_energy_near_300_K_eV": -0.01}}, "hole_capture": {"reaction": "Al_In(0) + h⁺ → Al_In(+1)", "centre": "neutral", "energy_released_eV": {"HSE06": 0.6, "DD-r²SCAN": 1.08, "HISS": 1.02, "r²SCAN": 0.02}, "barrier_rests_on_an_extended_curve_in": "HSE06, DD-r²SCAN, HISS and r²SCAN", "barrier_on_the_curves_eV": {"HSE06": 0.04, "DD-r²SCAN": 0.0, "HISS": 0.02}, "Marcus's_barrier_eV": {"HSE06": 0.08, "DD-r²SCAN": 0.01, "HISS": 0.03, "r²SCAN": 0.2}, "absorbed_light_that_frees_the_carrier_eV": {"HSE06": 2.13, "DD-r²SCAN": 2.6, "HISS": 2.64, "r²SCAN": 1.11}, "direct_multiphonon_cross_section_at_300_K_cm²": {"HSE06": 1.2e-15, "DD-r²SCAN": 7.4e-15, "HISS": 3.9e-15, "r²SCAN": 9.6e-18}, "its_range_among_the_hybrids_in_decades": 0.8, "in_HSE06": {"coupling_eV_per_u½Å": 0.011, "coupling_taken_at": "Al_In(+1)", "Sommerfeld_factor_at_300_K": 1.0, "coefficient_at_300_K_cm³_per_s": 6.5e-09, "cross_section_cm²": {"150 K": 1.4e-15, "450 K": 1.2e-15}, "its_activation_energy_near_300_K_eV": 0.0}}, "agreement_between_methods": {"the_level_lies": {"in the gap's lower half": "HSE06, DD-r²SCAN, HISS and r²SCAN"}, "the_lower_barrier_on_the_curves_is": {"neither, within 0.05 eV or both too high": "HSE06", "the hole's": "DD-r²SCAN and HISS", "the electron's": "r²SCAN"}, "the_electron's_capture_is": {"inverted": "HSE06, DD-r²SCAN, HISS and r²SCAN"}, "the_hole's_capture_is": {"not inverted": "HSE06, DD-r²SCAN, HISS and r²SCAN"}, "range_of_λ_among_the_hybrids_as_percent_of_its_mean": 13}, "atoms_in_HSE06": {"orbital_that_takes_the_carrier": "By Löwdin's projections at x = 0.5 and one k-point, which can make like atoms differ, it has 36% on O1 (mostly p) and 36% on O2 (mostly p), and 3% on the half of the atoms that is furthest from the defect.", "bonds_and_near_distances_that_change_most_Å_from_+1_to_0": ["O1–O2 2.25 → 2.69", "In2–O1 2.528 → 2.228", "In1–O2 2.519 → 2.227", "In4–O1 2.329 → 2.244", "O2–In3 2.326 → 2.244", "O3–Al1 1.996 → 2.077", "O6–Al1 1.997 → 2.077"], "columns": "atom | place at x = 0, in Å from the defect's middle | move to x = 1, in Å | moments at x = 0 and 1, in μB | Bader charges likewise", "nearest_atoms": ["Al1 | 0.00 0.00 0.00 | 0.00 0.00 0.10 | 0.00 0.00 | 2.58 2.57", "O1 | 0.75 -0.83 1.57 | 0.13 -0.18 -0.06 | 0.45 0.00 | -1.16 -1.43", "O2 | -0.76 0.84 1.57 | -0.13 0.18 -0.06 | 0.44 0.00 | -1.17 -1.43", "O3 | -1.30 1.12 -1.02 | 0.01 -0.01 -0.07 | 0.02 0.00 | -1.39 -1.39", "O4 | 1.25 1.44 -0.57 | 0.01 -0.01 0.04 | 0.00 0.00 | -1.41 -1.42", "O5 | -1.25 -1.44 -0.57 | -0.01 0.01 0.04 | 0.00 0.00 | -1.41 -1.42", "O6 | 1.30 -1.12 -1.01 | -0.01 0.01 -0.07 | 0.02 0.00 | -1.39 -1.39", "In1 | -2.19 2.54 0.39 | 0.04 -0.05 0.03 | 0.01 0.00 | 1.96 1.97", "In2 | 2.19 -2.54 0.38 | -0.04 0.05 0.04 | 0.01 0.00 | 1.95 1.97", "In3 | 0.04 2.51 2.97 | -0.02 -0.01 -0.04 | 0.00 0.00 | 1.98 1.97", "In4 | -0.04 -2.52 2.97 | 0.02 0.01 -0.04 | 0.00 0.00 | 1.98 1.97"]}, "curves_in_HSE06": {"columns": "x | Q in u½Å | the cell's energy in eV above its own minimum, of Al_In(+1) | of Al_In(0). Brackets mark a point that the curve leaves out, as one charge's electrons are changing their state there or before it, and a dash one that wasn't obtained.", "points": ["-1.43 | -3.59 | 1.825 | –", "-1.09 | -2.74 | 1.427 | –", "-0.76 | -1.90 | 0.633 | (3.645)", "-0.41 | -1.03 | 0.169 | 2.547", "0.00 | 0.00 | 0.000 | 1.309", "0.25 | 0.63 | 0.054 | 0.745", "0.50 | 1.26 | 0.201 | 0.337", "0.75 | 1.89 | 0.410 | 0.086", "1.00 | 2.51 | (0.611) | 0.000", "1.32 | 3.32 | (0.782) | 0.153", "1.63 | 4.09 | (1.254) | 0.624", "1.92 | 4.83 | – | 1.432", "2.20 | 5.54 | – | 2.644"]}, "host_crystal": {"primitive_cell_Å": ["5.0785 5.0785 5.0785", "5.0785 -5.0785 -5.0785", "-5.0785 5.0785 -5.0785"], "supercell_matrix": [[-1, 1, 0], [-1, -1, -2], [-1, -2, -1]], "nearest_image_Å": 14.4, "means_over_directions_in_r²SCAN": {"optical_permittivity": 4.31, "static_permittivity": 10.5, "mean_longitudinal_optical_phonon_meV": 70}, "masses_of_one_band_and_valley_in_HSE06": {"electron": {"density_of_states": 0.22, "harmonic_mean": 0.22}, "hole": {"density_of_states": 5.0, "harmonic_mean": 4.4}}}, "notes_on_the_results": {"notes_with_values_in_HSE06_unless_they_name_another_method": ["This Al_In(0) lies 0.19 eV above the lowest that was found at that charge, which lies on site 1 of In's 2 kinds (6 O at a mean 2.18 Å in the crystal). The level between the two charges' lowest states, which needs a change of site, is at 0.41 eV from the valence band's edge.", "In HISS the carrier changes its orbital on the defect between the minima. The curves keep to one orbital, so barriers beyond that change are less sure."]}, "run_times": ["HSE06 relaxation and search for lower electronic states in our DFT code, 4 runs (160 atoms): 21 to 57 s each on one H100.", "HSE06 in our DFT code: both charges' relaxations, the points of both curves, and the searches for lower electronic states (160 atoms): 217 s on one H100.", "HSE06 relaxation of the perfect supercell, and band edges in the primitive cell, in our DFT code (160 atoms): 18 s on one H200.", "HSE06 electron–phonon couplings with the band edges in our DFT code (160 atoms): 222 s on one H100.", "DD-r²SCAN in our DFT code: both charges' relaxations, the points of both curves, and the searches for lower electronic states (160 atoms): 336 s on one H100.", "DD-r²SCAN relaxation of the perfect supercell, and band edges in the primitive cell, in our DFT code (160 atoms): 17 s on one H100.", "HISS in our DFT code: both charges' relaxations, the points of both curves, and the searches for lower electronic states (160 atoms): 369 s on one H100.", "HISS relaxation of the perfect supercell, and band edges in the primitive cell, in our DFT code (160 atoms): 38 s on one H200.", "r²SCAN in our DFT code: both charges' relaxations, the points of both curves, and the searches for lower electronic states (160 atoms): 1,067 s on 32 vCPUs (AMD EPYC 9755).", "r²SCAN relaxation of the perfect supercell, and band edges in the primitive cell, in our DFT code (160 atoms): 28 s on 32 vCPUs (AMD EPYC)."]}